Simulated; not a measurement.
{"formula": "Ni2MnIn", "space_group": "Fm-3m", "property": "Bader charges", "method": {"name": "r²SCAN, with Bader's analysis of the density", "program": "our DFT code", "known_error": "In our tests on over 100 crystals, our DFT code's and VASP's mean charges of an element differed by 0.01 e in the median, and by about 0.3 e at most, in perchlorates, where our DFT code's match a calculation with all the electrons."}, "notes": ["A Bader charge is not an oxidation state: in a salt it's usually smaller, and in an alloy it also counts how the atoms share the space.", "Our own script averages the atoms' charges, and gives any maximum of the density on a bond between two like atoms of a non-metal or metalloid to those atoms.", "Electrons between the atoms, as in an electride, count as an atom's unless the density has a maximum there.", "The remaining notes are on the crystal's structure and ground state.", "r²SCAN can give a metal moments that are too large, or that the real one lacks, and can choose the wrong order."], "caution": "The crystal's structure or ground state is in some doubt; see the notes after the results.", "structure": {"cell": {"a": 6.027}, "sites": [["Ni", "8c", 0.25, 0.25, 0.25], ["Mn", "4a", 0, 0, 0], ["In", "4b", 0.5, 0.5, 0.5]], "relaxed_in": "r²SCAN", "starting_structure": "a measured one from the Crystallography Open Database"}, "values": {"mean_charges_e": {"Ni": -0.46, "Mn": 0.62, "In": 0.3}, "mean_basin_volumes_Å3": {"Ni": 13.6, "Mn": 11.7, "In": 15.7}}, "ground_state": {"method": "r²SCAN", "program": "our DFT code", "energy_above_hull_meV_per_atom": 49, "magnetic_order": "ferromagnetic"}, "notes_on_the_results": {"notes": ["The remaining notes are on the crystal's structure and ground state.", "Another structure of this formula, one built by analogy with a form of Ni₂MnGa, in space group I4/mmm, lies 5 meV per atom below the crystal."]}, "run_times": {"this_property": ["Our DFT code, r²SCAN single point with Bader charges (4 atoms, 16×16×16 k-mesh, spin-polarised): 41 s on 4 vCPUs (AMD EPYC)."]}}